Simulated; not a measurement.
{"step": "SiCl(CH3)2* → Si(CH3)2* + Cl*", "face": "Mo(110)", "about": "Part of a network of reactions for the thermal atomic layer deposition of Mo on itself. The slab was cut from the crystal at rev-vdW-DF2's lattice (a = 3.149 Å), and is 6.7 Å thick, with its lowest 50% of atoms held. In rev-vdW-DF2's tests of this slab with Cl, CO and an adatom, a finer k-mesh than the energies' moved an energy of adsorption by up to 0.03 eV (1.5%), a wider cell (where the site was the same) by 0.02 eV (0.8%), and more held layers by 0.02 eV (0.9%), where the percentages are of those energies' mean size. ", "method": "Plane-wave PAW DFT in our DFT code. rev-vdW-DF2 made the structures and vibrations, from starts that learned potentials proposed, and r²SCAN+rVV10, optB88-vdW and RPBE are single points on those structures. optB88-vdW is close kin to rev-vdW-DF2, so their agreement shows little, and RPBE has no dispersion, so it binds large fragments too weakly. A star marks what is adsorbed. Each fragment is alone in its cell on a clean face, where a film that grows is crowded and rough. Energies are electronic, with no zero-point energy unless they say so. The slab is Mo64, with its lowest 32 atoms held, in a cell of 1.12 nm² by 25 Å, with a dipole correction. Its k-mesh is 2×2 shifted for structures and 3×3 for energies, which are extrapolated from a Gaussian smearing of 0.2 eV. Each energy had a search for lower electronic states. rev-vdW-DF2's also tested for a magnet, and the other methods have spin only where it found one. Wavenumbers are with the slab held still, so by the reduced mass the stretch of a bond to one of its atoms is too low, by up to about half where that atom is much the lighter. Reactants and products are each at their lowest found, and apart, from runs that aren't among those timed here. Atoms count as bonded within 1.22 times the sum of their covalent radii plus 0.1 Å, and hollows of different stacking aren't told apart.", "search": "The learned potential PET-MAD began 18 scans and 40 guesses with the bonds half made, and refined the lowest, which it also tried at 24 other places. Another learned potential climbed from 32 copies of the lowest tops. DFT tried 2 of the lowest paths, and a lower one may exist. Moves between sites and conformers are taken to be faster than the step. One calculator jumped between all these structures, which is the likely cause of any warning on its trajectory's energy.", "known_errors": ["Against 15 barriers of small molecules on Ru, Rh, Ir and NiAl, derived from measurements (three are those of functionals that match molecular beams, one of them RPBE), the mean absolute error was 0.41 eV (46% of the mean size) in rev-vdW-DF2, 0.50 (55%) in r²SCAN+rVV10, 0.35 (39%) in optB88-vdW and 0.16 (18%) in RPBE. On average rev-vdW-DF2 put the 7 from the gas 0.56 eV (77%) too low, the 5 splittings on the surface 0.29 eV (31%) too low and the 3 recombinations 0.28 eV (22%) too high. In rev-vdW-DF2, 29 differences between them of over 0.2 eV (0.87 on average) were 58% off, and 86% had the right sign. So rev-vdW-DF2 missed our pass mark (0.2 eV and 25%, with differences under 50% off and 85% right in sign). RPBE met it. Trends between faces are barely tested. No measured case had a halogen, a precursor or a large ligand, or was on Mo or a silicide.", "A random 162 steps were searched again on PET-MAD alone, about three times as hard and from another seed. In rev-vdW-DF2 its top was over 0.1 eV lower (about 14% of a typical barrier) in 24, and that much higher in 11. Only 10 of the lower ones were converged saddles that lead to the products, and those were at most 0.5 eV lower.", "As a test of the program alone, VASP made r²SCAN+rVV10 single points on the same structures for 1099 steps of smaller fragments without spin. Its barriers differed from our DFT code's by a mean 0.004 eV (0.6% of their mean size), and by at most 0.03."], "outcome": "In DFT a rough band between a minimum of the reactants and one of the products showed no saddle above both, so the top is the highest minimum on it.", "rates": {"about": "By transition-state theory, at kT/h over the highest in free energy of the top and the two sides, with no tunnelling, diffusion or count of equivalent paths. Where two fragments meet, a constant is per site, and is to be multiplied by both coverages. The adsorbate's atoms vibrate harmonically on a rigid slab, with imaginary modes and those under 50 cm⁻¹ raised to that, which understates the entropy of what is loosely bound.", "°C": [200, 300, 400], "backward": {"rev-vdW-DF2_zero_point_change_to_the_top_eV": 0.01, "rev-vdW-DF2_prefactor_over_the_top_at_300_°C_per_s": "1.2e+13", "log10_rate_constant_per_s": {"rev-vdW-DF2": [4.7, 6.2, 7.3], "r²SCAN+rVV10": [3.9, 5.5, 6.7], "optB88-vdW": [5.2, 6.6, 7.6], "RPBE": [5.3, 6.7, 7.8], "range": [1.4, 1.2, 1.1], "range_without_RPBE": [1.3, 1.1, 0.9]}}}, "in_rev-vdW-DF2": {"apart": {"Si(CH3)2*": "Si to 4 Mo; C to 1 Mo", "Cl*": "Cl to 3 Mo"}, "along_the_path": {"before": {"eV_against_the_top_on_the_structures_mesh": 0.0, "parting_Si5–Cl10_Å": 2.31, "bonded": "C to 1 Mo; H to 1 Mo; Si to 3 Mo; Cl to 1 Mo"}, "top": {"eV_against_the_top_on_the_structures_mesh": 0.0, "parting_Si5–Cl10_Å": 2.31, "bonded": "C to 1 Mo; H to 1 Mo; Si to 3 Mo; Cl to 1 Mo"}, "after": {"eV_against_the_top_on_the_structures_mesh": -0.46, "parting_Si5–Cl10_Å": 3.22, "bonded": "C to 1 Mo; H to 1 Mo; Si to 3 Mo; Cl to 3 Mo"}}, "at_the_top": {"bonds_to_the_slab_Å": {"C1–Mo(s)": [2.69], "H2–Mo(s)": [2.17], "Si5–Mo(s)": [2.54, 2.75, 2.9], "Cl10–Mo(s)": [2.54]}, "own_bonds_Å": {"C1–Si5": 1.91, "Si5–C6": 1.89, "Si5–Cl10": 2.31}, "bader_charge_e": -0.46, "bader_charges_e": {"C1": -0.75, "Si5": 1.55, "C6": -0.69, "Cl10": -0.69}, "work_function_eV": {"clean": 4.84, "with_it": 4.32}, "d_band_centre_of_the_bonded_atoms_when_clean_eV": -0.21, "largest_move_of_a_slab_atom_Å": 0.1, "wavenumbers_cm-1": "31 64 78 117 163 175 188 194 209 237 271 300 610 660 718 721 760 823 1217 1274 1292 1392 1401 1405 2580 2934 2949 3016 3018 3037", "structure_Å": "C1 0.00 0.00 2.76; H2 -0.06 0.85 2.03; H3 0.92 0.21 3.34; H4 -0.88 0.14 3.41; Si5 0.08 -1.83 2.21; C6 0.78 -2.75 3.71; H7 0.65 -3.83 3.59; H8 1.86 -2.53 3.77; H9 0.29 -2.41 4.63; Cl10 -2.15 -2.35 2.56; Mo(s) 0.15 -0.09 0.08; Mo(s) -1.69 -2.73 0.09; Mo(s) 1.04 -2.70 0.02"}}, "notes": ["SiCl(CH3)2* has no energy, as it relaxed to Si(CH3)2* + Cl*."], "run_times": ["a search for a fragment's poses with the learned potential PET-MAD (74 atoms): 684 s on 16 vCPUs (Intel Xeon).", "a search for a step's saddles with the learned potential PET-MAD (74 atoms): 870 s on 16 vCPUs (AMD EPYC).", "rev-vdW-DF2 search for a saddle and its ends in our DFT code, with the learned potential PET-MAD choosing the steps, 2 runs (74 atoms): 195 to 1,086 s each on 16 vCPUs (AMD EPYC).", "rev-vdW-DF2 relaxation of a slab in our DFT code (64 atoms): 29 s on 16 vCPUs (AMD EPYC).", "rev-vdW-DF2 single point on a slab in our DFT code, with a search for lower electronic states, 3 runs (64 to 74 atoms): 20 to 348 s each on 16 vCPUs (AMD EPYC).", "r²SCAN+rVV10 single point on a slab in our DFT code, with a search for lower electronic states, 2 runs (64 to 74 atoms): 166 to 437 s each on 16 vCPUs (AMD EPYC, Intel Xeon).", "optB88-vdW single point on a slab in our DFT code, with a search for lower electronic states, 2 runs (64 to 74 atoms): 41 to 64 s each on 16 vCPUs (AMD EPYC).", "RPBE single point on a slab in our DFT code, with a search for lower electronic states, 2 runs (64 to 74 atoms): 45 to 59 s each on 16 vCPUs (AMD EPYC).", "searches for saddles and their ends with a learned potential, and not DFT (74 atoms): 22 s on one shared H100.", "rev-vdW-DF2 force constants of an adsorbate by finite differences in our DFT code, 2 runs (74 atoms): 710 to 1,398 s each on 16 vCPUs (Intel Xeon)."]}